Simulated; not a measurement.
{"formula": "NbWRhIr", "space_group": "I-4m2", "property": "orbital make-up of the electronic states", "method": {"name": "r²SCAN, with Löwdin's projections of the states", "program": "our DFT code", "known_error": "In our tests on 61 crystals, our DFT code and VASP agreed within 0.05 eV on a centre and 1 point on a share nine times in ten, but another choice of orbitals often changes a share by 10 to 60% of itself, and typically moves a centre by 0.1 eV, or by 0.3 for an early metal's d and 0.7 for a metal's p."}, "notes": ["Our DFT code projects the states on free atoms' orbitals, made orthogonal by Löwdin's method, and our own script averages over energy, so counts and shares are approximate.", "A shell's centre is the mean energy of the middle 80% of its filled states, over all its element's atoms, and its marks are the means around their 10% and 90% points. Its count includes its share of the bonds, so a formally empty shell has one too.", "Energies are from the Fermi level, and states are counted down to −12 eV, or −17 for Nb 4d and W 5d. A shell may have gaps between its marks, so its centre is a mean and needn't be a level. Weight in a distant band can pull a mark far out, and the centre too.", "Densities of states are of both spins, and are converged to about 5%, except beside narrow peaks and in dips. Those at the Fermi level are averaged over about 0.1 eV, so beside a steep edge they take in its tail.", "The rest of the states lies in shells that aren't named, such as most elements' outer s, or in no orbital, as between the atoms. Most metals' empty p shells aren't projected on, so their neighbours' counts and shares take in part of that weight.", "These states are calculated without spin–orbit coupling, which would split Ir 5d and W 5d."], "structure": {"cell": {"a": 3.956, "c": 7.778}, "sites": [["Nb", "2a", 0, 0, 0], ["W", "2b", 0, 0, 0.5], ["Rh", "2c", 0, 0.5, 0.25], ["Ir", "2d", 0, 0.5, 0.75]], "relaxed_in": "r²SCAN", "starting_structure": "a calculated one from the Alexandria database"}, "values": {"filled_shells": {"Nb 4d": {"electrons_per_atom": 4.2, "centre_eV": -2.8, "lower_mark_eV": -5.6, "upper_mark_eV": -0.5}, "W 5d": {"electrons_per_atom": 4.8, "centre_eV": -2.8, "lower_mark_eV": -5.4, "upper_mark_eV": -0.5}, "Rh 4d": {"electrons_per_atom": 8.2, "centre_eV": -3.09, "lower_mark_eV": -5.3, "upper_mark_eV": -1.1}, "Ir 5d": {"electrons_per_atom": 7.8, "centre_eV": -3.42, "lower_mark_eV": -5.4, "upper_mark_eV": -1.1}}, "states_at_the_fermi_level_per_eV_per_atom": 0.67, "mean_states_per_eV_per_atom_in_ranges_from_the_fermi_level": {"−1.5 to 0 eV": 1.02, "−0.3 to 0 eV": 0.73, "0 to 0.3 eV": 0.6, "0 to 1.5 eV": 0.62}, "shares_at_the_fermi_level_percent": {"W 5d": 32, "Nb 4d": 29, "Ir 5d": 15, "Rh 4d": 12, "the rest": 12}, "states_at_the_fermi_level_per_eV_per_atom_of_its_element": {"Nb 4d": 0.77, "W 5d": 0.85, "Rh 4d": 0.33, "Ir 5d": 0.4}}, "ground_state": {"method": "r²SCAN", "program": "our DFT code", "energy_above_hull_meV_per_atom": 85, "magnetic_order": "none"}, "notes_on_the_results": {"notes": ["Within 1.5 eV of the Fermi level the density of states, per eV and atom and averaged over about 0.1 eV, is highest (1.38) at −1.35 eV. Within 1.5 eV of the Fermi level it is lowest (0.37) at +0.70 eV."]}, "run_times": {"this_property": ["Our DFT code, r²SCAN single point with density of states (4 atoms, 10×10×10 k-mesh, 19×19×19 k-mesh for the density of states): 43 s on 4 vCPUs (Intel Xeon)."]}}